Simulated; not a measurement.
{"subject": "Segregation of As in place of Si to the coincidence interface of tetragonal MoSi2(110) with Ti-terminated TiN(111)", "series": ["Guests in place of Si at the coincidence interface of tetragonal MoSi2(110) with Ti-terminated TiN(111), in which the guest changes", "As in place of Si at the interfaces of MoSi2 (C11b), in which the other material or the faces that meet changes"], "method": "Plane-wave PAW r²SCAN, at a cutoff of 510 eV, with no spin–orbit coupling, zero-point energy or entropy. The periodic cell has 135 sites and one guest for every 0.71 nm² of the interface, 9.0 Å from its images. Its size is fixed, and its second interface, whose atoms are held, is 13.6 Å away across the MoSi2. The learned potential PET-MAD proposed forms at the interface from 63 starts. r²SCAN relaxed 9 of those forms, mostly the likeliest to be lowest. The perfect crystal, in a cell of 81 sites, was searched likewise. Throughout, the perfect crystal included, the guest replaces one Si atom. It may prefer another sort of site, which isn't compared here. A guest beside a vacancy wasn't tried, and a large one may lie lower there. Nor was it tried on the sites of the TiN or inside that, where it may lie lower. Relaxations ran to 0.015 eV/Å, looser than the program's default, on 6 k-points with a Gaussian smearing of 0.25 eV. Each energy is a single point on 35 k-points, at a smearing of 0.15 eV, with a search for lower electronic states, extrapolated to no smearing. In those the program solves a few k-points and interpolates to the rest, which isn't its default, and the search's trials take a coarser mesh. The other cells' meshes are about as dense. The other methods are such single points on r²SCAN's lowest structures, scaled to their own volume of MoSi2: PBEsol (480 eV, lengths × 0.9978) and RPBE (480 eV, lengths × 1.0101). Neighbours are an element's atoms up to 1.25 times as far as its nearest. A segregation energy is a form's energy less that of the guest's lowest form in the perfect crystal, so a negative one means that the interface binds it. The perfect crystal's lowest form was also relaxed in r²SCAN in a cell of 432 sites. That changes its lowest energy by -0.05 eV in r²SCAN, -0.05 eV in PBEsol and -0.05 eV in RPBE, and the segregation energies count from there. Whether the guest would dissolve or precipitate isn't tested.", "known_errors": "In our tests on 6 cases at interfaces, twice the area moved the lowest segregation energy by 0.04 eV on average (8% of the mean size, and at most 0.11 eV), and the change in the work of separation by 0.07 eV on average (8% of the mean size, and at most 0.18 eV). Harder searches on other potentials found a form over 0.05 eV lower, in the bulk or at the interface, in none of 20 random cases, and on the faces in 4 of 20. None of those tests had a compound wire or SiO2. In MoSi2 and WSi2 a defect's energy can converge slowly with the cell's size. So a weak binding's sign may differ at a lower coverage. ", "lab_check": "Too few measurements could be compared to pass or fail our segregation energies at interfaces. Against the only one, a loosely measured enthalpy at Al's interface with Al₂O₃, r²SCAN bound the guest too weakly, by 57% of the measured size.", "clean_interface": {"method": "r²SCAN", "surface_cells_of_wire_and_partner": [4, 9], "angle_between_their_shortest_lattice_vectors_deg": 0.1, "wire_strain_percent": 0, "partner_principal_strains_percent": [0.9, 0.6], "wire_thickness_A": 13.6, "partner_thickness_A": 9.6, "wire_atoms_in_a_full_layer": 12, "wire_atoms_added_at_the_interface": 0, "wires_outer_layers": [{"atoms": 12, "spacing_from_the_partners_first_layer_A": 2.34}], "pairs_across_the_interface": {"Mo-N": {"shortest_A": 3.6}, "Mo-Ti": {"shortest_A": 2.52, "within_3.77_A": {"pairs_per_nm2": 24.0, "mean_A": 3.26}}, "Si-N": {"shortest_A": 3.49}, "Si-Ti": {"shortest_A": 2.47, "within_3.25_A": {"pairs_per_nm2": 19.8, "mean_A": 2.66}}}, "work_of_separation_J_m2": 4.33, "work_of_parting_one_layer_within_the_wire_J_m2": 3.93, "found_by": "learned potentials' searches over translations and the number of the wire's formula units, with the lowest forms relaxed in r²SCAN. The orientation and termination were chosen, and the interface was kept sharp."}, "in_the_perfect_crystal": [{"form": "in place of Si", "r²SCAN": {"site_without_the_guest": {"neighbours": "9 Si at a mean 2.88 Å and 5 Mo at a mean 2.60 Å", "Voronoi_volume_A3": 13.4}, "guest_to_neighbours_A": {"Mo": [2.6, 2.6, 2.6, 2.6, 2.63], "Si": [2.64, 2.69, 2.69, 2.69, 2.69, 3.22, 3.22, 3.22, 3.22]}, "guest_Voronoi_volume_A3": 13.8, "largest_move_of_the_host_A": 0.06, "guest_Bader_charge_e": -0.54}}], "at_the_interface": [{"form": "in place of Si, 1.4 Å from the plane", "such_places_per_nm2": 1.41, "r²SCAN": {"site_without_the_guest": {"neighbours": "4 Mo at a mean 2.57 Å, 6 Si at a mean 2.72 Å and 1 Ti at a mean 2.47 Å", "Voronoi_volume_A3": 13.1}, "guest_to_neighbours_A": {"Ti": [2.44], "Mo": [2.51, 2.59, 2.62, 2.62], "Si": [2.57, 2.66, 2.66, 2.67, 3.12, 3.12]}, "guest_Voronoi_volume_A3": 13.7, "largest_move_of_the_host_A": 0.09, "guest_Bader_charge_e": -0.76, "segregation_energy_eV": -0.41}}, {"form": "in place of Si, 1.1 Å from the plane (the roomiest site)", "such_places_per_nm2": 1.41, "r²SCAN": {"site_without_the_guest": {"neighbours": "4 Mo at a mean 2.62 Å, 6 Si at a mean 2.85 Å, 3 Ti at a mean 2.91 Å and 3 N at a mean 3.94 Å", "Voronoi_volume_A3": 14.2}, "guest_to_neighbours_A": {"Mo": [2.6, 2.6, 2.66, 2.72], "Ti": [2.66, 2.66], "Si": [2.67, 2.74, 2.74, 2.76, 3.3, 3.3], "N": [3.44, 4.11, 4.11]}, "guest_Voronoi_volume_A3": 14.7, "largest_move_of_the_host_A": 0.07, "guest_Bader_charge_e": -0.83, "segregation_energy_eV": -0.31}}, {"form": "in place of Si, 1.4 Å from the plane (the tightest site)", "such_places_per_nm2": 1.41, "r²SCAN": {"site_without_the_guest": {"neighbours": "4 Mo at a mean 2.58 Å, 6 Si at a mean 2.70 Å and 1 Ti at a mean 2.47 Å", "Voronoi_volume_A3": 12.9}, "guest_to_neighbours_A": {"Ti": [2.43], "Mo": [2.49, 2.61, 2.63, 2.63], "Si": [2.56, 2.63, 2.63, 2.64, 3.11, 3.11]}, "guest_Voronoi_volume_A3": 13.5, "largest_move_of_the_host_A": 0.09, "guest_Bader_charge_e": -0.78, "segregation_energy_eV": -0.31}}, {"form": "in place of Si, 1.1 Å from the plane", "such_places_per_nm2": 2.82, "r²SCAN": {"site_without_the_guest": {"neighbours": "4 Mo at a mean 2.62 Å, 5 Si at a mean 2.76 Å, 2 Ti at a mean 2.71 Å and 3 N at a mean 3.94 Å", "Voronoi_volume_A3": 14.2}, "guest_to_neighbours_A": {"Mo": [2.57, 2.63, 2.64, 2.71], "Si": [2.66, 2.67, 2.76, 2.79, 3.3, 3.31], "Ti": [2.66, 2.67], "N": [3.43, 4.1, 4.13]}, "guest_Voronoi_volume_A3": 14.6, "largest_move_of_the_host_A": 0.07, "guest_Bader_charge_e": -0.83, "segregation_energy_eV": -0.3}}, {"form": "in place of Si, 1.1 Å from the plane", "such_places_per_nm2": 1.41, "r²SCAN": {"site_without_the_guest": {"neighbours": "4 Si at a mean 2.66 Å, 4 Mo at a mean 2.63 Å and 3 Ti at a mean 2.88 Å", "Voronoi_volume_A3": 14.2}, "guest_to_neighbours_A": {"Mo": [2.59, 2.59, 2.69, 2.73], "Si": [2.64, 2.75, 2.75, 2.8], "Ti": [2.65, 2.65, 3.27], "N": [3.49, 3.99, 3.99]}, "guest_Voronoi_volume_A3": 14.7, "largest_move_of_the_host_A": 0.07, "guest_Bader_charge_e": -0.85, "segregation_energy_eV": -0.29}}, {"form": "in place of Si, 1.1 Å from the plane", "such_places_per_nm2": 2.82, "r²SCAN": {"site_without_the_guest": {"neighbours": "4 Si at a mean 2.64 Å, 4 Mo at a mean 2.63 Å and 3 Ti at a mean 2.89 Å", "Voronoi_volume_A3": 14.1}, "guest_to_neighbours_A": {"Mo": [2.56, 2.62, 2.69, 2.75], "Si": [2.63, 2.67, 2.76, 2.81], "Ti": [2.64, 2.65, 3.29], "N": [3.47, 3.98, 4.0]}, "guest_Voronoi_volume_A3": 14.6, "largest_move_of_the_host_A": 0.07, "guest_Bader_charge_e": -0.86, "segregation_energy_eV": -0.27}}], "lowest_form": {"segregation_energy_eV": {"r²SCAN": -0.41, "PBEsol": -0.4, "RPBE": -0.38}, "agreement": "The methods agree on the sign. In r²SCAN, PBEsol and RPBE the interface binds the guest. They span 0.03 eV, or 7% of the largest."}, "cohesion": {"method": "The cell is parted between its two materials by 13 Å of vacuum, with a dipole correction, and relaxed. The change in the work of separation is the guest's energy on the faces less that in its lowest form at the interface (Rice and Wang's measure), so a positive one strengthens it and a negative one embrittles it. This is ideal brittle parting, with no plasticity, and it matters only as far as the guest gathers there. r²SCAN relaxed 2 of the potential's forms on the faces. The two materials stay joined at the cell's second interface.", "lab_check": "This sort missed its lab check, of the sign of a guest's effect on adhesion. With the guest in the lowest form that counted on either face, r²SCAN (in some cases r²SCAN+rVV10) had the right sign in 12 of 13 cases where it lowers a measured adhesion, and in 6 of 11 where it raises one (3 of 11 before we found values on oxides' faces unsound, and stopped counting them). With the guest kept on the wire's face those were 9 of 13 and 9 of 11. Most of the measurements are loose, and a bare face can be far more reactive than a real one.", "doubts": ["Some of these results are doubtful; see the notes after them."], "with_the_guest_on_the_face_of_the_wire": {"form": "in place of Si, 0.4 Å beyond the outermost plane of the face of MoSi2", "r²SCAN": {"site_without_the_guest": {"neighbours": "4 Si at a mean 2.61 Å and 4 Mo at a mean 2.61 Å"}, "guest_off_that_site_A": 0.45, "guest_to_neighbours_A": {"Si": [2.59, 2.79, 2.79, 3.03], "Mo": [2.65, 2.65, 2.77, 2.92]}, "largest_move_of_the_host_A": 0.11, "guest_Bader_charge_e": -0.52, "change_in_work_function_eV": 0.12, "segregation_energy_eV": -0.85}, "change_in_work_of_separation_eV_per_guest": {"PBEsol": -0.39, "RPBE": -0.56}, "at_this_coverage": {"r²SCAN": {"J_m2": -0.1, "percent_of_the_clean_work": -2.3}}}, "with_the_guest_on_the_face_of_the_other_material": {"form": "1.9 Å beyond the outermost plane of the face of TiN, with one Si site left empty on the other face", "r²SCAN": {"site_without_the_guest": {"neighbours": "4 Si at a mean 2.61 Å and 4 Mo at a mean 2.61 Å"}, "guest_to_neighbours_A": {"Ti": [2.53, 2.54, 2.58], "N": [3.45, 3.47, 3.48]}, "largest_move_of_the_host_A": 0.07, "guest_Bader_charge_e": -1.24, "change_in_work_function_eV": 0.31, "segregation_energy_eV": -2.06}, "change_in_work_of_separation_eV_per_guest": {"r²SCAN": -1.65, "PBEsol": -1.07, "RPBE": -1.62}, "at_this_coverage": {"r²SCAN": {"J_m2": -0.37, "percent_of_the_clean_work": -8.6}}, "agreement": "The methods agree on the sign. In r²SCAN, PBEsol and RPBE it lowers the work of separation of the interface. They span 0.58 eV, or 35% of the largest."}, "notes_on_the_results": {"doubts": ["In r²SCAN, PBEsol and RPBE, on the faces, the cell without the guest is magnetic, and the guest can change its moments.", "The clean MoSi2 parts more easily within itself, so this isn't where the joint would break, and its own atoms may also gain by staying on the other face."]}}, "structure": {"about": "The lowest form at the interface, relaxed in r²SCAN, in Å, from the guest outwards. The interface is normal to z.", "cell": [[9.035, 0.0, 0.0], [4.496, 7.837, 0.0], [1.122, 0.65, 23.159]], "atoms": "As 0.00 0.00 0.00; Ti -0.04 -0.02 2.44; Mo -1.14 -0.66 -2.13; Si 1.15 0.66 -2.21; Mo 2.24 1.30 0.06; Mo -2.27 1.30 0.08; Mo 0.00 -2.61 0.08; Si 0.01 2.65 0.21; Si 2.30 -1.31 0.21; Si -2.30 -1.33 0.20; Si 1.13 -1.98 -2.13; Si -1.15 1.96 -2.13; Ti 1.53 -2.62 2.46; Ti -1.51 2.63 2.46; Ti -1.54 -2.62 2.45; Ti -3.04 -0.04 2.45; Ti 3.01 -0.03 2.49; Ti 1.47 2.63 2.49; N -0.02 1.74 3.61; N 1.50 -0.88 3.61; N -1.53 -0.88 3.62; Mo 3.38 -0.66 -2.12; Mo 1.11 3.26 -2.12; Si -1.13 -3.26 -2.12; Si -3.39 0.65 -2.12; Si -0.03 -0.02 -4.41; Si 3.35 1.94 -2.20; Si -3.41 -1.97 -2.08; Si 2.30 3.84 0.25; Si 4.47 0.08 0.25; N 3.00 1.74 3.60; N 0.00 -3.49 3.59; N -3.03 1.73 3.59; Ti -0.01 -1.75 4.77; Ti -1.52 0.87 4.77; Ti 1.49 0.86 4.79; Si 2.27 -1.31 -4.39; Si 0.00 2.62 -4.39; Mo 0.00 -2.62 -4.40; Mo -2.27 1.30 -4.40; Mo 2.25 1.30 -4.41; Si -2.26 -1.31 -4.41; Si 4.48 2.59 -0.12; Mo -4.52 -2.62 0.15; Ti 4.51 2.61 2.35; Ti -4.52 -2.62 2.68; N -3.00 -3.50 3.66; N -4.53 -0.86 3.66; Ti -0.03 3.46 4.85; Ti 2.99 -1.74 4.85; Ti -3.00 -1.74 4.85; N -0.02 -0.01 6.02; Si -2.27 -3.93 -4.39; Si -4.54 -0.02 -4.39; Ti 4.50 0.86 4.82; Ti 2.99 3.47 4.82; N 1.51 2.61 6.06; N 3.01 0.01 6.06; N 1.49 -2.64 6.06; N -1.54 2.61 6.06; N -1.50 -2.64 6.06; N -3.03 0.01 6.06; Si 1.12 0.65 -6.66; Mo -1.14 -0.66 -6.67; Mo -4.52 -2.62 -4.38; Si 4.52 2.62 -4.40; Si -5.64 -3.26 -2.07; Mo 5.64 3.27 -2.16; Si -1.15 1.94 -6.67; Si 1.11 -1.97 -6.67; Ti 1.51 -0.88 7.26; Ti -0.01 1.75 7.26; Ti -1.53 -0.89 7.26; Mo 3.38 -0.66 -6.66; Mo 1.11 3.26 -6.66; Si -3.38 0.65 -6.67; Si -1.12 -3.26 -6.67; Si 3.36 1.95 -6.66; Si 6.67 3.86 0.24; Si -3.40 -1.97 -6.65; N -6.04 -3.50 3.66; N 4.50 2.61 6.06; N -4.52 -2.62 6.10; Ti 2.99 1.73 7.31; Ti 0.00 -3.49 7.30; Ti -3.03 1.74 7.30; Ti 6.00 3.48 4.81; N 1.51 0.87 8.45; N -1.54 0.87 8.45; N -0.01 -1.77 8.45; Ti -4.53 -0.88 7.35; Ti -3.02 -3.49 7.35; Si -6.78 -3.92 -4.40; Si -0.02 -0.01 -8.99; N 3.00 -1.74 8.52; N -0.02 3.47 8.52; N -3.01 -1.74 8.51; Mo 2.23 1.29 -8.90; Si -5.62 -3.26 -6.65; Mo 5.63 3.26 -6.65; Si -0.01 2.61 -8.94; Si 2.26 -1.31 -8.94; Mo -2.27 1.30 -8.94; Mo 0.00 -2.61 -8.94; Si -2.25 -1.30 -8.98; Ti -0.02 -0.01 9.43; N 2.99 3.48 8.53; N 4.50 0.86 8.53; Si -4.53 -0.01 -8.94; Si -2.26 -3.92 -8.94; Ti -1.51 2.59 9.62; Ti 1.49 -2.60 9.62; Ti 1.47 2.58 9.66; Ti 2.97 -0.01 9.66; Ti -6.02 -3.48 7.34; Ti -1.50 -2.59 9.67; Ti -2.99 -0.01 9.67; Si 4.53 2.62 -8.87; Mo -4.50 -2.61 -8.90; N 6.00 3.47 8.52; Ti -4.51 -2.61 9.73; Ti 4.49 2.60 9.75; Mo -1.13 -0.66 -11.21; Si 1.19 0.69 -11.28; Si 1.14 -2.00 -11.26; Si -1.17 1.98 -11.26; Si 3.39 1.97 -10.94; Mo 1.11 3.27 -11.14; Mo 3.38 -0.66 -11.14; Si -3.44 0.71 -11.29; Si -1.10 -3.34 -11.29; Si -6.79 -3.93 -8.87; Si -3.43 -1.98 -11.25; Si -5.66 -3.28 -10.96; Mo 5.64 3.27 -11.12"}, "run_times": ["relaxations with the learned potential PET-MAD, which propose the guest's sites, 3 runs (81 to 135 atoms): 38 to 226 s each on 16 vCPUs (AMD EPYC, Intel Xeon).", "r²SCAN relaxation, 14 runs (81 to 135 atoms): 58 to 392 s each on 8 vCPUs (AMD EPYC, Intel Xeon).", "r²SCAN single point, with a search for lower electronic states, in the DFT code, 4 runs (81 atoms): 231 to 473 s each on 8 vCPUs (AMD EPYC, Intel Xeon).", "PBEsol stresses of the perfect crystal, for its lattice, in the DFT code (3 atoms): 20 s on 16 vCPUs (AMD EPYC).", "PBEsol single point, with a search for lower electronic states, in the DFT code, 4 runs (81 atoms): 78 to 196 s each on 8 vCPUs (AMD EPYC).", "RPBE stresses of the perfect crystal, for its lattice, in the DFT code (3 atoms): 19 s on 16 vCPUs (AMD EPYC).", "RPBE single point, with a search for lower electronic states, in the DFT code, 4 runs (81 atoms): 99 to 208 s each on 8 vCPUs (AMD EPYC).", "r²SCAN single point, with a search for lower electronic states, in the DFT code, 4 runs (135 atoms): 37 to 140 s each on one H200.", "r²SCAN single point, with a search for lower electronic states, in the DFT code, 6 runs (135 atoms): 353 to 918 s each on 16 vCPUs (AMD EPYC, Intel Xeon).", "PBEsol single point, with a search for lower electronic states, in the DFT code, 5 runs (135 atoms): 19 to 54 s each on one H200.", "RPBE single point, with a search for lower electronic states, in the DFT code, 3 runs (135 atoms): 22 to 61 s each on one H200.", "RPBE single point, with a search for lower electronic states, in the DFT code, 4 runs (135 to 432 atoms): 21 to 44 s each on one H100.", "r²SCAN relaxation, 2 runs (135 atoms): 43 to 44 s each on one H200.", "r²SCAN relaxation, 2 runs (135 atoms): 563 to 1,927 s each on 16 vCPUs (AMD EPYC, Intel Xeon).", "rev-vdW-DF2 stresses of the perfect crystal, for its lattice, in the DFT code (3 atoms): 36 s on 16 vCPUs (Intel Xeon).", "rev-vdW-DF2 single point, with a search for lower electronic states, in the DFT code, 2 runs (81 atoms): 112 to 127 s each on 8 vCPUs (AMD EPYC).", "r²SCAN relaxation (432 atoms): 19 s on one H100.", "r²SCAN single point, with a search for lower electronic states, in the DFT code, 2 runs (432 atoms): 55 to 69 s each on one H100.", "PBEsol single point, with a search for lower electronic states, in the DFT code, 2 runs (432 atoms): 24 to 35 s each on one H100.", "rev-vdW-DF2 single point, with a search for lower electronic states, in the DFT code, 2 runs (432 atoms): 22 to 34 s each on one H100."]}